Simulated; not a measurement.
{"material": "amorphous SiO₂/largely crystalline HfO₂ with an oxide layer of 75% Sn and 25% Sc", "family": "dipole layers between amorphous silica and largely crystalline hafnia", "design": {"dopant": "Sc", "codopant": "Sn", "share": 75}, "added_cations_1e14_per_cm2": {"Sc": 1.81, "Sn": 5.44}, "method": "Learned potentials made this structure. NEP89 quenched the two films, and PET-MAD relaxed them, and then, with every mass set to 25 u, melted the middle of the stack at 5000 K, held it at 3200 K for 4.5 ps, cooled it to 1400 K in 9 ps and then to 100 K, and relaxed it. r²SCAN at 500 eV (PAW, Γ point, dipole correction) then relaxed it for up to 12 steps, towards 0.12 eV/Å. Atoms tagged 0 stayed where the potentials put them, and those tagged 2 moved as one body. The undoped stacks' and crystalline oxides' values were calculated beforehand in the DFT code, with the same PAW files. A threshold shift is the vacuum step of a blank, which is the same stack with a layer of HfO₂, less this stack's.", "check_against_measurements": "This method missed its check: for six elements, differences between mean shifts were 0.32 V off, where 0.25 was allowed and predicting no change gives 0.44. That supports a large change's direction, and not its size. The other quantities are unchecked. Measured with Sc alone, in other stacks: −0.05 V for a whole film of its oxide, with fixed charge taken out (Adachi et al., ECS Transactions 11(4), 157, 2007). No measured shift was compared for Sn.", "limits": "There is no silicon channel, gate metal or fixed charge, and the layer was put at the interface by hand. The potentials have no explicit long-range electrostatics. PET-MAD's energies favour large dipoles more than r²SCAN's do, so it probably exaggerates differences between layers. The slab's free faces can set its gap. The melt's height is fixed by an assumed volume for each oxide, which the added thickness mostly repeats.", "note": "This is one small glass. Its step scatters from glass to glass by 0.6 to 1.2 V, depending on the layer, so only the mean of many is a prediction. A state's shares are as the DFT code divides it among the atoms, and another division would give other shares.", "zero_of_the_shifts": "The blank only adds HfO₂ to HfO₂, which should shift nothing, yet its vacuum step lies 0.26 ± 0.05 V from that of the stack with no layer, for an unknown cause. So the zero of these shifts is unsure by about that much, and those from the blank were mostly more negative than the measured ones. This layer's mean shift is negative from the blank and positive from the stack with no layer, so the calculation doesn't show which way it moves a threshold.", "threshold_shift_of_all_cells_V": {"mean": -0.063, "standard_error": 0.071, "cells": 120, "mean_from_the_stack_with_no_layer": 0.221}, "r2SCAN": {"vacuum_step_hafnia_less_silica_eV": -2.566, "slab_gap_eV": 3.214, "highest_filled_state_shares": {"Si": 0.02, "O": 0.95, "Hf": 0.01, "Sn": 0.0, "Sc": 0.02}, "lowest_empty_state_shares": {"Si": 0.02, "O": 0.58, "Hf": 0.06, "Sn": 0.32, "Sc": 0.01}, "threshold_shift_V": 0.545, "largest_force_left_eV_per_angstrom": 0.232, "dopants": {"Sc": {"effective_coordination_number": 4.15, "oxygen_bond_angstrom": 2.029, "share_of_its_oxygens_on_Si": 0.44, "share_of_its_oxygens_on_Hf": 0.56}, "Sn": {"effective_coordination_number": 4.76, "oxygen_bond_angstrom": 2.028, "share_of_its_oxygens_on_Si": 0.42, "share_of_its_oxygens_on_Hf": 0.54}}, "Si_O_Si_bridges": 41, "oxygens_on_one_Si": 14, "O_O_bonds": 0}, "structure_from_the_learned_potentials": {"cell_angstrom": [10.5, 10.5, 29.0], "elements": "Si O O Si O O Si O O O O O O O O O O O Si Si O Si O O O O Si Si O O Si O O Si Si O Si O Si Si O O O O Si Si O O O O O O O Si Si O O O Si Si Si O O Si O O O Si O O O Si O Hf Hf O Hf O O O Hf O O Hf O O O O O O Hf Hf Hf O O O O Hf O Hf Hf O O Hf Hf O O Hf O Hf Hf O Hf O Hf O Hf O O O O O Hf O O Hf O O O Hf O O O O O O O O O O O Hf O Hf O O O Sn Sn O Sn O O Sn O O Sn O O Sc O Sn O O Sc O O", "tags": "11011001011100100110111101100100010001010000011110010010001101101000101011122212211221222112121122221112122112222112111122112212112121122122111211111111111111111111111", "positions_angstrom": [[7.471, 10.352, 11.716], [3.633, 6.796, 9.669], [6.627, 9.704, 5.39], [9.322, 2.18, 11.857], [7.884, 6.6, 11.945], [6.718, 4.893, 7.584], [4.509, 2.993, 8.297], [5.894, 2.908, 9.125], [7.6, 8.615, 7.682], [3.059, 0.737, 12.458], [4.408, 2.794, 12.458], [7.187, 9.704, 10.256], [5.556, 5.339, 5.247], [1.045, 4.351, 5.908], [3.931, 9.873, 9.893], [8.348, 3.036, 8.247], [1.243, 9.675, 5.521], [7.374, 4.748, 10.181], [1.16, 6.028, 11.196], [0.204, 8.68, 6.298], [5.343, 6.061, 11.531], [10.162, 10.085, 13.17], [6.173, 10.406, 12.635], [1.05, 7.367, 10.262], [4.457, 6.346, 7.367], [8.008, 1.349, 11.434], [3.876, 6.721, 11.275], [7.862, 9.688, 6.467], [9.864, 2.401, 6.211], [1.891, 3.03, 13.234], [4.021, 10.445, 8.407], [7.293, 3.114, 5.799], [2.915, 6.08, 5.274], [0.92, 3.245, 9.884], [3.371, 5.82, 8.429], [4.822, 3.277, 6.718], [7.117, 3.914, 8.828], [0.915, 9.896, 10.26], [1.555, 5.878, 6.163], [6.815, 6.127, 10.832], [3.652, 4.265, 8.847], [3.831, 10.454, 5.286], [1.917, 5.953, 7.745], [3.85, 1.557, 8.496], [6.113, 4.17, 6.246], [2.894, 2.371, 12.126], [6.773, 7.207, 9.639], [0.279, 6.157, 12.542], [8.698, 9.528, 12.592], [1.891, 1.73, 6.14], [5.171, 9.845, 7.425], [2.222, 2.614, 10.656], [8.015, 0.734, 6.956], [0.844, 2.901, 6.644], [0.198, 6.268, 14.144], [9.223, 9.119, 5.789], [2.683, 10.059, 7.571], [0.941, 3.118, 8.258], [0.268, 8.611, 9.51], [7.684, 8.489, 9.301], [2.395, 0.167, 6.085], [0.755, 4.813, 10.236], [1.043, 9.244, 12.978], [8.362, 2.306, 6.777], [10.261, 1.127, 12.713], [4.749, 7.971, 5.368], [0.517, 7.113, 5.906], [4.431, 6.442, 5.752], [9.215, 8.272, 9.779], [0.293, 8.938, 7.905], [10.11, 2.546, 10.508], [5.069, 9.499, 5.826], [10.356, 0.38, 20.133], [5.678, 2.136, 19.606], [6.526, 1.525, 16.504], [3.643, 9.13, 21.934], [4.76, 7.382, 22.222], [6.125, 0.379, 23.695], [6.036, 7.683, 14.616], [3.641, 5.636, 21.934], [4.758, 0.381, 22.22], [7.722, 7.025, 16.775], [6.689, 0.855, 18.469], [7.424, 9.124, 23.323], [3.643, 2.133, 21.932], [5.212, 8.93, 17.771], [8.893, 5.628, 21.934], [6.169, 2.125, 21.736], [8.568, 0.375, 23.745], [10.145, 10.038, 14.86], [8.799, 3.95, 18.375], [2.175, 9.129, 23.327], [0.997, 5.492, 19.538], [3.319, 3.883, 23.746], [10.0, 2.281, 18.076], [7.738, 3.304, 16.736], [8.568, 3.873, 23.744], [4.757, 3.884, 22.22], [8.572, 7.377, 23.751], [7.42, 2.124, 23.321], [3.594, 4.424, 17.795], [4.072, 6.384, 16.474], [10.239, 5.503, 17.98], [2.172, 2.131, 23.322], [3.58, 7.898, 17.77], [0.876, 3.882, 23.696], [8.894, 9.124, 21.933], [0.87, 9.249, 19.479], [9.496, 7.333, 14.483], [10.012, 7.376, 22.226], [10.008, 3.876, 22.221], [0.923, 9.12, 21.743], [7.423, 5.626, 23.323], [4.923, 0.339, 20.18], [6.163, 9.298, 19.459], [3.324, 7.384, 23.753], [9.004, 7.374, 18.16], [2.684, 6.107, 18.608], [4.407, 2.341, 17.899], [4.77, 4.005, 20.056], [6.171, 9.123, 21.739], [6.131, 7.377, 23.696], [1.197, 3.186, 15.011], [2.665, 8.657, 19.352], [6.126, 3.88, 23.694], [2.172, 5.632, 23.326], [9.792, 2.412, 15.219], [0.919, 2.125, 21.738], [10.5, 7.397, 19.925], [0.845, 2.115, 19.554], [6.17, 5.627, 21.738], [8.904, 3.455, 12.748], [0.92, 5.625, 21.74], [10.179, 3.889, 20.099], [7.265, 3.457, 19.545], [3.318, 0.383, 23.745], [8.892, 2.124, 21.93], [0.096, 8.796, 17.476], [0.881, 7.376, 23.701], [0.877, 0.381, 23.696], [4.699, 0.874, 15.653], [6.204, 5.482, 19.658], [5.327, 7.336, 19.92], [10.008, 0.376, 22.221], [8.013, 8.744, 19.154], [10.413, 4.82, 14.807], [2.715, 9.288, 16.476], [1.03, 8.79, 15.5], [2.557, 9.645, 11.368], [1.962, 0.693, 18.6], [7.681, 7.155, 13.763], [3.646, 8.137, 12.006], [2.086, 3.702, 19.109], [3.149, 0.888, 16.939], [5.649, 5.024, 17.737], [7.218, 5.288, 14.655], [8.23, 3.537, 14.617], [2.629, 3.848, 16.226], [6.638, 2.295, 14.547], [5.143, 1.296, 13.516], [1.448, 6.972, 14.947], [6.031, 6.283, 16.086], [1.511, 1.316, 15.904], [8.071, 5.836, 19.173], [9.8, 0.913, 16.465], [7.984, 0.368, 16.201], [2.666, 5.744, 11.757]]}, "structure_after_r2SCAN": {"cell_angstrom": [10.5, 10.5, 29.0], "elements": "Si O O Si O O Si O O O O O O O O O O O Si Si O Si O O O O Si Si O O Si O O Si Si O Si O Si Si O O O O Si Si O O O O O O O Si Si O O O Si Si Si O O Si O O O Si O O O Si O Hf Hf O Hf O O O Hf O O Hf O O O O O O Hf Hf Hf O O O O Hf O Hf Hf O O Hf Hf O O Hf O Hf Hf O Hf O Hf O Hf O O O O O Hf O O Hf O O O Hf O O O O O O O O O O O Hf O Hf O O O Sn Sn O Sn O O Sn O O Sn O O Sc O Sn O O Sc O O", "tags": "11011001011100100110111101100100010001010000011110010010001101101000101011122212211221222112121122221112122112222112111122112212112121122122111211111111111111111111111", "positions_angstrom": [[7.301, 10.347, 11.631], [3.594, 6.818, 9.66], [6.627, 9.704, 5.39], [9.185, 2.163, 11.718], [7.852, 6.659, 11.86], [6.718, 4.893, 7.584], [4.509, 2.993, 8.297], [5.893, 2.908, 9.124], [7.6, 8.615, 7.682], [2.948, 0.738, 12.416], [4.245, 2.848, 12.313], [7.075, 9.67, 10.19], [5.556, 5.339, 5.247], [1.045, 4.351, 5.908], [3.952, 9.868, 9.893], [8.348, 3.036, 8.247], [1.243, 9.675, 5.521], [7.359, 4.74, 10.186], [1.08, 5.984, 11.184], [0.204, 8.68, 6.298], [5.297, 6.052, 11.497], [9.986, 10.101, 13.093], [6.008, 10.368, 12.543], [0.969, 7.283, 10.207], [4.457, 6.346, 7.367], [7.84, 1.341, 11.373], [3.816, 6.688, 11.258], [7.862, 9.688, 6.467], [9.864, 2.401, 6.211], [1.712, 3.021, 13.11], [4.021, 10.445, 8.407], [7.293, 3.114, 5.799], [2.915, 6.08, 5.274], [0.807, 3.197, 9.852], [3.371, 5.82, 8.429], [4.822, 3.277, 6.718], [7.117, 3.914, 8.828], [0.892, 9.818, 10.296], [1.555, 5.878, 6.163], [6.77, 6.122, 10.793], [3.652, 4.265, 8.847], [3.831, 10.454, 5.286], [1.917, 5.953, 7.745], [3.85, 1.557, 8.496], [6.113, 4.17, 6.246], [2.746, 2.364, 12.044], [6.721, 7.172, 9.574], [0.21, 6.176, 12.529], [8.515, 9.495, 12.541], [1.891, 1.73, 6.14], [5.171, 9.845, 7.425], [2.1, 2.52, 10.572], [8.015, 0.734, 6.956], [0.844, 2.901, 6.644], [0.004, 6.278, 14.116], [9.223, 9.119, 5.789], [2.683, 10.059, 7.571], [0.941, 3.118, 8.258], [0.229, 8.564, 9.494], [7.641, 8.457, 9.278], [2.395, 0.167, 6.085], [0.629, 4.734, 10.3], [0.89, 9.236, 13.047], [8.362, 2.306, 6.777], [10.126, 1.085, 12.536], [4.749, 7.971, 5.368], [0.517, 7.113, 5.906], [4.431, 6.442, 5.752], [9.168, 8.294, 9.784], [0.293, 8.938, 7.905], [9.976, 2.452, 10.36], [5.069, 9.499, 5.826], [9.983, 0.713, 19.783], [5.403, 2.52, 19.27], [6.354, 1.727, 16.219], [3.281, 9.499, 21.571], [4.398, 7.751, 21.86], [5.763, 0.748, 23.332], [5.794, 7.79, 14.229], [3.279, 6.004, 21.571], [4.396, 0.75, 21.857], [7.312, 7.372, 16.48], [6.522, 1.191, 18.283], [7.062, 9.493, 22.96], [3.281, 2.502, 21.569], [4.544, 9.829, 17.597], [8.531, 5.997, 21.572], [5.807, 2.494, 21.374], [8.206, 0.744, 23.382], [9.905, 10.109, 14.751], [8.57, 4.247, 18.066], [1.813, 9.498, 22.964], [0.677, 5.831, 19.189], [2.957, 4.252, 23.384], [9.79, 2.579, 17.741], [7.535, 3.514, 16.471], [8.206, 4.242, 23.381], [4.396, 4.253, 21.857], [8.21, 7.746, 23.388], [7.058, 2.493, 22.958], [3.305, 4.636, 17.496], [3.889, 6.706, 16.265], [9.95, 5.821, 17.624], [1.81, 2.5, 22.959], [3.426, 8.077, 17.702], [0.514, 4.25, 23.333], [8.532, 9.493, 21.571], [0.556, 9.567, 19.168], [9.351, 7.415, 14.411], [9.65, 7.745, 21.863], [9.646, 4.245, 21.858], [0.561, 9.489, 21.38], [7.061, 5.994, 22.96], [4.6, 0.76, 19.857], [5.887, 9.801, 19.098], [2.962, 7.752, 23.39], [8.683, 7.722, 17.795], [2.414, 6.325, 18.304], [4.146, 2.56, 17.606], [4.458, 4.36, 19.71], [5.809, 9.492, 21.376], [5.769, 7.746, 23.334], [0.991, 3.163, 14.874], [2.265, 8.735, 19.143], [5.764, 4.248, 23.332], [1.81, 6.001, 22.963], [9.583, 2.381, 15.01], [0.557, 2.494, 21.376], [10.104, 7.703, 19.604], [0.602, 2.383, 19.213], [5.808, 5.996, 21.375], [8.831, 3.481, 12.554], [0.558, 5.994, 21.378], [9.886, 4.22, 19.755], [6.994, 3.843, 19.257], [2.956, 0.752, 23.382], [8.53, 2.493, 21.568], [-0.216, 9.12, 17.218], [0.519, 7.745, 23.339], [0.515, 0.75, 23.333], [4.559, 1.072, 15.386], [5.945, 5.784, 19.254], [5.003, 7.704, 19.207], [9.646, 0.744, 21.858], [7.671, 9.07, 18.783], [10.084, 4.825, 14.715], [2.476, 9.348, 16.267], [0.881, 8.853, 15.222], [2.579, 9.637, 11.307], [1.714, 0.853, 18.418], [7.571, 7.407, 13.594], [3.546, 8.095, 12.01], [1.79, 3.984, 18.806], [3.101, 0.823, 16.802], [5.406, 5.163, 17.382], [7.101, 5.448, 14.438], [8.152, 3.701, 14.402], [2.331, 4.152, 15.935], [6.563, 2.424, 14.294], [5.045, 1.38, 13.34], [1.221, 6.947, 14.976], [5.767, 6.41, 15.707], [1.45, 1.414, 15.787], [7.797, 6.159, 18.815], [9.592, 0.936, 16.332], [7.744, 0.467, 16.073], [2.601, 5.704, 11.71]]}, "run_times": ["melt and quench of 2 cells with the learned potential PET-MAD, 64 runs (167 atoms): 2,119 to 5,516 s each on 4 vCPUs (AMD EPYC, Intel Xeon).", "r²SCAN relaxation, 127 runs (167 atoms): 116 to 1,240 s each on 16 vCPUs (AMD EPYC, Intel Xeon).", "HSE06 single point, 4 runs (167 atoms): 439 to 842 s each on 16 vCPUs (AMD EPYC, Intel Xeon)."]}